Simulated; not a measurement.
{"formula": "Ba2RhTaO6", "space_group": "Fm-3m", "property": "Bader charges", "method": {"name": "r²SCAN, with Bader's analysis of the density", "program": "our DFT code", "known_error": "In our tests on over 100 crystals, our DFT code's and VASP's mean charges of an element differed by 0.01 e in the median, and by about 0.3 e at most, in perchlorates, where our DFT code's match a calculation with all the electrons."}, "notes": ["A Bader charge is not an oxidation state: in a salt it's usually smaller, and in an alloy it also counts how the atoms share the space.", "Our own script averages the atoms' charges, and gives any maximum of the density on a bond between two like atoms of a non-metal or metalloid to those atoms.", "The values leave out spin–orbit coupling.", "The remaining notes are on the crystal's structure and ground state.", "In our tests on compounds of Rh, Ir, Pd, Pt or Au with oxygen or a halogen, the gap in r²SCAN was typically 30 to 50% narrower than HSE06's, which may itself be too wide."], "caution": "The crystal's structure or ground state is in some doubt; see the notes after the results.", "values": {"mean_charges_e": {"Ba": 1.59, "Rh": 1.43, "Ta": 2.92, "O": -1.25}, "mean_basin_volumes_Å3": {"Ba": 20.7, "Rh": 11.6, "Ta": 8.9, "O": 11.8}}, "structure": {"cell": {"a": 8.101}, "sites": [["Ba", "8c", 0.25, 0.25, 0.25], ["Rh", "4a", 0, 0, 0], ["Ta", "4b", 0.5, 0.5, 0.5], ["O", "24e", 0.2546, 0, 0]], "relaxed_in": "r²SCAN", "starting_structure": "a calculated one from the Alexandria database"}, "ground_state": {"method": "r²SCAN", "program": "our DFT code", "energy_above_hull_meV_per_atom": 17, "magnetic_order": "none"}, "notes_on_the_results": {"notes": ["The remaining notes are on the crystal's structure and ground state.", "The crystal lies 17 meV per atom above another structure of this formula, one built by analogy with a form of Ba₂CrTaO₆, in space group P6_3/mmc."]}, "run_times": {"this_property": ["Our DFT code, r²SCAN single point with Bader charges (10 atoms, 7×7×7 k-mesh): 8 s on 4 vCPUs (AMD EPYC)."]}}